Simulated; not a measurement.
{"formula": "Fe2BP3O12", "space_group": "P6_3/m", "property": "the gap and the moments in a hybrid functional", "method": {"name": "a hybrid functional, starting from the crystal as relaxed in r²SCAN+U (U = 2.5 eV on Fe)", "program": "dft", "settings": {"hybrid": "r2SCANh"}, "run_in": "r²SCANh", "as_run": ["The DFT code calculated the crystal as relaxed in r²SCAN+U, with no atom moved and in its magnetic order, in r²SCANh, which has 10% exact exchange at every range, with the rest of exchange and correlation from r²SCAN."], "in_general": "Bands and any moments are made self-consistent in the hybrid from the ground state's magnetic order, with atoms held and without spin–orbit coupling. The less a crystal screens, the more exact exchange it needs. In our tests against 125 nonmagnetic solids' measured gaps, HSE06 was mostly nearer where PBE0 gave under 5 eV, which averaged 0.5 too wide. PBE0 was nearer above. Beyond 6.5 eV both fell short. The DFT code gives the levels and the moments, and our own scripts find the band edges among them."}, "notes": ["The DFT code calculated the crystal as relaxed in r²SCAN+U, with no atom moved and in its magnetic order, in r²SCANh, which has 10% exact exchange at every range, with the rest of exchange and correlation from r²SCAN."], "values": {"band_gap_by_r²SCANh_in_eV": 3.58}, "structure": {"cell": {"a": 8.037, "c": 7.44}, "sites": [["Fe", "4f", "1/3", "2/3", 0.0485], ["B", "2a", 0, 0, 0.25], ["P", "6h", 0.3601, 0.0452, 0.25], ["O", "6h", 0.0577, 0.1903, 0.25], ["O", "6h", 0.1251, 0.5219, 0.25], ["O", "12i", 0.1629, 0.7298, 0.5798]], "relaxed_in": "r²SCAN+U (U = 2.5 eV on Fe)", "starting_structure": "a measured one from the Crystallography Open Database"}, "notes_on_the_results": {"notes": ["Band gap (r²SCANh): 3.58 eV, indirect, from L to Γ. The least direct gap is 3.61 eV, at A. r²SCAN+U's own gap is 2.99 eV, and its least direct gap is 3.01 eV.", "Moments in r²SCANh: Fe 4.02 (4.02 before) μB, with a net moment of 0.00 μB per formula unit."]}, "run_times": {"this_calculation": ["r²SCANh single point with band energies (36 atoms, 3×3×3 k-mesh, bands at 4 k-points, spin-polarised): 2.4 min on 16 vCPUs (Intel Xeon)."]}}